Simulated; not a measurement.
{"fragment": "CH3OH", "formula": "CH4O", "face": "NiAl(110)", "about": "Part of a network of reactions for the thermal atomic layer deposition of NiAl on itself. The slab was cut from the crystal at rev-vdW-DF2's lattice (a = 2.881 Å), and is 6.2 Å thick, with its lowest 50% of atoms held and Al and Ni outermost. In rev-vdW-DF2 it had the lowest surface energy of 8 endings of 5 low-index faces that aren't polar, each in its smallest cell, at chemical potentials midway between those of the film's equilibria with its two neighbouring solids. In rev-vdW-DF2's tests of this slab with Cl, CO and an adatom, a finer k-mesh than the energies' moved an energy of adsorption by up to 0.02 eV (1.2%), a wider cell (where the site was the same) by 0.01 eV (1.1%), and more held layers by 0.04 eV (2.9%), where the percentages are of those energies' mean size.", "method": "Plane-wave PAW DFT. rev-vdW-DF2 made the structures and vibrations, from starts that learned potentials proposed, and r²SCAN+rVV10, optB88-vdW and RPBE are single points on those structures. optB88-vdW is close kin to rev-vdW-DF2, so their agreement shows little, and RPBE has no dispersion, so it binds large fragments too weakly. A star marks what is adsorbed. Each fragment is alone in its cell on a clean face, where a film that grows is crowded and rough. Energies are electronic, with no zero-point energy unless they say so. The slab is Al32Ni32, with its lowest 32 atoms held, in a cell of 0.94 nm² by 22.5 Å, with a dipole correction. Its k-mesh is 2×2 shifted for structures and 3×3 for energies, which are extrapolated from a Gaussian smearing of 0.2 eV. Each energy had a search for lower electronic states. rev-vdW-DF2's also tested for a magnet, and the other methods have spin only where it found one. Free molecules and solids were relaxed in rev-vdW-DF2 too, in cells and meshes of their own, and each method has one cutoff for them and the slab. Atoms count as bonded within 1.22 times the sum of their covalent radii plus 0.1 Å, and hollows of different stacking aren't told apart. Wavenumbers are with the slab held still, so by the reduced mass the stretch of a bond to one of its atoms is too low, by up to about half where that atom is much the lighter.", "search": "The learned potential PET-MAD relaxed 40 starts, which were made by docking it at random sites. It then tried 16 changes to the lowest. Another learned potential relaxed 96 more starts. DFT relaxed 4 of the proposed structures.", "known_errors": ["Against 9 binding energies of H, O and small molecules on Ru, Rh and Ir, derived from measurements, the mean absolute error was 0.33 eV (29% of the mean size) in rev-vdW-DF2, 0.49 (43%) in r²SCAN+rVV10, 0.33 (29%) in optB88-vdW and 0.29 (25%) in RPBE. In rev-vdW-DF2, all of them were too strong. RPBE's error is mostly that of NH₃ and two alkanes, which it binds too weakly or not at all. In rev-vdW-DF2, 7 differences between them of over 0.2 eV (0.61 on average) were 25% off, and 100% had the right sign. So rev-vdW-DF2 missed our pass mark (0.2 eV and 25%, with differences under 50% off and 85% right in sign). Trends between faces are barely tested. No measured case had a halogen, a precursor or a large ligand, or was on Mo or a compound.", "A random 75 early fragments were searched again, about three times as hard and from another seed. In rev-vdW-DF2 that found a state over 0.1 eV lower (3% of a mean formation energy) in 6 of them, by at most 0.8 eV. The larger ones among them had had about 50 to 65 starts on PET-MAD, where later ones have 112."], "adsorption_energy_eV": {"reaction": "CH3OH(g) → CH3OH*", "rev-vdW-DF2": -0.72, "r²SCAN+rVV10": -0.82, "optB88-vdW": -0.75, "RPBE": -0.21, "range": "0.61 eV, 98% of their mean size (0.10 eV without RPBE)", "signs": "agree"}, "formation_energy_eV": {"reaction": "CH4(g) + H2O(g) → CH3OH* + H2(g)", "rev-vdW-DF2": 0.46, "r²SCAN+rVV10": 0.46, "optB88-vdW": 0.4, "RPBE": 1.08, "range": "0.68 eV, 113% of their mean size (0.06 eV without RPBE)", "signs": "agree"}, "desorption": {"about": "Whole, by detailed balance with an ideal gas, assuming that every collision sticks with no barrier, on 15 sites a nm². It may react sooner. The adsorbate's atoms vibrate harmonically on a rigid slab, with imaginary modes and those under 50 cm⁻¹ raised to that, which understates the entropy of what is loosely bound.", "°C": [200, 300, 400], "rev-vdW-DF2_zero_point_change_on_adsorbing_eV": 0.04, "free_energy_of_adsorption_at_10_Pa_eV": {"rev-vdW-DF2": [0.45, 0.68, 0.9], "r²SCAN+rVV10": [0.35, 0.58, 0.8], "optB88-vdW": [0.41, 0.64, 0.87]}, "log10_rate_constant_per_s": {"rev-vdW-DF2": [8.9, 10.0, 10.8], "r²SCAN+rVV10": [7.9, 9.2, 10.1], "optB88-vdW": [8.5, 9.7, 10.6], "range": [1.0, 0.8, 0.7]}, "unbound_at_this_structure_or_too_weakly_bound_for_a_rate_in": ["RPBE"]}, "in_rev-vdW-DF2": {"bonded": "O to 1 Al", "bonds_to_the_slab_Å": {"O5–Al(s)": [2.03]}, "own_bonds_Å": {"C1–H2": 1.1, "C1–H3": 1.09, "C1–H4": 1.1, "C1–O5": 1.46, "O5–H6": 0.98}, "bader_charge_e": -0.11, "bader_charges_e": {"C1": 0.42, "H2": 0.03, "H3": 0.05, "H4": 0.03, "O5": -1.21, "H6": 0.56}, "work_function_eV": {"clean": 4.89, "with_it": 3.95}, "largest_move_of_a_slab_atom_Å": 0.15, "wavenumbers_cm-1": "45 75 77 136 174 261 478 936 1043 1127 1286 1407 1434 1442 2951 3033 3063 3459", "poses_and_their_eV_above_it_on_the_structures_mesh": [["O to 1 Al", 0.0], ["no bond to the slab", 0.42]], "structure_Å": "C1 0.00 0.00 3.14; H2 -0.43 -0.09 4.14; H3 0.62 -0.87 2.90; H4 0.60 0.92 3.04; O5 -1.08 0.00 2.16; H6 -1.67 0.78 2.27; Al(s) -0.85 -0.17 0.15"}, "run_times": ["a search for a fragment's poses with the learned potential PET-MAD (70 atoms): 117 s on 16 vCPUs (AMD EPYC).", "relaxations with a learned potential, and not DFT (70 atoms): 16 s on one shared H100.", "rev-vdW-DF2 relaxation of a slab, 5 runs (64 to 70 atoms): 23 to 125 s each on 16 vCPUs (AMD EPYC).", "rev-vdW-DF2 single point on a slab, with a search for lower electronic states, 3 runs (64 to 70 atoms): 11 to 180 s each on 16 vCPUs (AMD EPYC).", "r²SCAN+rVV10 single point on a slab, with a search for lower electronic states, 2 runs (64 to 70 atoms): 71 to 123 s each on 16 vCPUs (AMD EPYC).", "optB88-vdW single point on a slab, with a search for lower electronic states, 2 runs (64 to 70 atoms): 18 to 39 s each on 16 vCPUs (AMD EPYC).", "RPBE single point on a slab, with a search for lower electronic states, 2 runs (64 to 70 atoms): 17 to 30 s each on 16 vCPUs (AMD EPYC).", "rev-vdW-DF2 force constants of an adsorbate by finite differences in the DFT code (70 atoms): 505 s on 16 vCPUs (AMD EPYC)."]}